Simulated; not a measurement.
{"property": "adsorption energy", "adsorbate": "MeNH2", "adsorbate_name": "methylamine", "adsorbate_formula": "CH5N", "surface": "TiN(111), with a full layer of NH in the places of the next N", "series": ["Adsorption of ammonia and the methylamines on TiN(111), with a full layer of NH in the places of the next N, changing the number of methyl groups", "Adsorption of ammonia and the primary amines, RNH2, on TiN(111), with a full layer of NH in the places of the next N, changing the group R"], "definition": "The energy of the slab with one adsorbate, less those of the relaxed clean slab and the free adsorbate, so that a negative one means binding. It has no zero-point, thermal or spin–orbit term.", "method": "Plane-wave PAW DFT, with a dipole correction and Gaussian smearing of 0.2 eV, extrapolated to none. r²SCAN+rVV10 relaxed the slabs at a cutoff of 570 eV with a shifted 2×2 mesh, and their energies are single points with a shifted 3×3 mesh. rev-vdW-DF2 and vdW-DF2 each relaxed the lowest structure and its references again, with no search of its own (so a looser form may be lower in it) and with the slab scaled to its own lattice, at 510 eV (570 for vdW-DF2). The free adsorbate is in a box, at Γ with 0.01 eV of smearing. The DFT code's cutoffs are the middle of a smooth edge, and its single points have its search for lower electronic states. The slab's runs have no spin.", "slab": "The slab was cut from the bulk crystal, with 7 atomic layers, of which 4 are Ti. The lowest 3 are held at the bulk's places. A held layer of O covers its back. Its cell has 48 Ti, 48 N, 12 H and 12 O, and one adsorbate on one side, which is 1.08 per nm².", "search": "The learned potential PET-MAD with D3 and another learned potential proposed poses from 240 starts and 48 further moves. DFT took a few steps in 10 trials, and went on to relax 4. The search was for the whole molecule, and didn't look for its reactions, whose products may lie much lower. Starts were put in contact, so a barrier may lie between the gas and a structure here.", "known_errors": "This sort of face wasn't checked against measurements. On others r²SCAN+rVV10 mostly bound small adsorbates too strongly, with mean errors of 23% for atoms, radicals and CO on bare metals, 31% for other molecules there and 41% on bare conducting compounds. Against the RPA on its own structures, on Cu, Ru, Mo and TiN, r²SCAN+rVV10 bound molecules more strongly by 0.42 eV on average (44%, in 38 cases), and atoms and radicals by 0.45 eV (12%, in 17). rev-vdW-DF2 did so by 21% and 13%. In 70 random cases, two searches that were at least as thorough as this one differed by over 0.05 eV in five (by up to 1.2 eV, or about 50%), and in a sixth only one of them found a minimum with the molecule whole. So a lower structure is missed in a few per cent or more. In 25 cases, 1.3 to 2 times the area moved the energy by 0.02 eV on average (1%), and 0.19 at most. On ten metallic faces two more held layers moved CO's and O's energies by 0.06 eV on average (2%), and by 0.13 at most.", "notes": ["The full, ordered layer is an idealised ending."], "adsorption_energy_eV": {"r²SCAN+rVV10": -0.33, "rev-vdW-DF2": -0.27, "vdW-DF2": -0.27}, "agreement": "The 3 functionals agree on the sign. They span 0.06 eV, or 18% of r²SCAN+rVV10's value.", "in_r²SCAN+rVV10": {"geometry": {"about": "A bond here is a distance within 0.4 Å of the sum of two covalent radii, or 0.3 Å with H.", "binding": "No atom of it is within bonding distance of the surface, and it has no ordinary hydrogen bond.", "pair_that_comes_nearest_to_a_bond_ang": {"adsorbate H to surface H": 1.98}, "height_of_its_lowest_N_over_the_outermost_N_ang": 2.83, "its_most_changed_bonds_free_and_adsorbed_ang": {"C–H": [[1.09, 1.101], [1.098, 1.092], [1.09, 1.091]], "N–H": [[1.012, 1.016], [1.012, 1.013]], "C–N": [[1.462, 1.461]]}, "largest_move_in_the_slab_but_for_H_ang": {"Ti": 0.02}, "shortest_distance_to_its_periodic_images_ang": 7.93}, "parts_of_the_energy_eV": {"straining_the_slab": 0.03, "straining_the_adsorbate": 0.0, "joining_the_two_in_those_shapes": -0.36}, "rVV10's_term_within_the_whole_eV": -0.18, "bader_charges_e": {"net_on_the_adsorbate's_atoms": -0.02}, "dipole_of_the_free_adsorbate_debye": 1.31, "work_function_clean_and_covered_eV": [2.49, 2.65], "other_relaxed_structures": [{"binding": "No atom of it is within bonding distance of the surface. It accepts 1 hydrogen bond.", "energy_from_the_same_zero_eV": -0.32}], "structure": {"about": "In Å, from the slab's nearest atom, with z along the outward normal.", "cell_ang": [[10.347, 0.0, 0.0], [-5.174, 8.961, 0.0], [0.0, 0.0, 27.0]], "adsorbate": ["C 1.16 1.42 2.21", "N 1.93 0.25 1.83", "H 1.54 2.29 1.67", "H 0.08 1.36 1.99", "H 1.28 1.62 3.27", "H 1.80 0.04 0.84", "H 1.61 -0.57 2.34"], "nearest_atoms_of_the_slab": ["H 0.00 0.00 0.00", "H 2.90 1.52 0.00", "H 2.86 -1.54 0.00", "H 0.13 3.01 0.01", "N 0.16 0.02 -1.00", "N 2.76 1.52 -1.01", "N 2.76 -1.48 -1.00", "H 2.75 4.50 0.01", "N 0.16 3.01 -1.00", "H -2.45 1.50 0.01", "Ti 1.04 1.52 -2.05", "Ti 1.03 -1.47 -2.06", "Ti 3.62 0.02 -2.09", "H 0.16 -2.99 0.01", "H 5.30 0.01 0.01", "N 2.75 4.51 -1.01", "N 0.16 -2.97 -1.00"]}}, "as_the_other_functionals_relaxed_it": {"rev-vdW-DF2": {"lattice_longer_by_percent": 0.1, "distance_from_its_H_to_H_ang": 2.0}, "vdW-DF2": {"lattice_longer_by_percent": 2.5, "distance_from_its_N_to_H_ang": 2.5}}, "orbital_levels_from_the_vacuum_eV": {"about": "An empty level within 1.2 eV of the vacuum is left out.", "r²SCAN+rVV10": {"free_adsorbate": {"highest_filled": -5.67}}}, "runs_below": "They are those on the slab with its adsorbate, and any that ran out of memory. The references' had like inputs, and are left out with their warnings. The first steps were stopped after six on purpose, which the DFT code can call a failure.", "run_times": ["relaxations with a learned potential, and not DFT (127 atoms): 35 s on one shared H100.", "search for poses with the learned potential PET-MAD-S 1.6.0 and D3 (127 atoms): 1,118 s on 16 vCPUs (AMD EPYC).", "r²SCAN+rVV10 first steps from several poses in the DFT code, 3 runs (127 atoms): 562 to 1,153 s each on 8 vCPUs (AMD EPYC, Intel Xeon).", "r²SCAN+rVV10 relaxation (127 atoms): 358 s on 8 vCPUs (AMD EPYC).", "r²SCAN+rVV10 single point, 3 runs (127 atoms): 545 to 877 s each on 8 vCPUs (AMD EPYC, Intel Xeon).", "rev-vdW-DF2 relaxation (127 atoms): 572 s on 8 vCPUs (Intel Xeon).", "rev-vdW-DF2 single point (127 atoms): 389 s on 8 vCPUs (Intel Xeon).", "vdW-DF2 relaxation (127 atoms): 1,392 s on 8 vCPUs (Intel Xeon).", "vdW-DF2 single point (127 atoms): 437 s on 8 vCPUs (Intel Xeon)."]}